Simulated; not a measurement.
{"formula": "La14MgIn", "space_group": "P4/mmm", "property": "surface energy and work function", "of": {"face": "(1 0 0)", "terminations": ["4 La, with La3In at 1.84 Å beneath it as cut", "La3Mg, with 4 La at 1.86 Å beneath it as cut"]}, "method": {"name": "r²SCAN on a slab", "program": "dft", "known_error": "In our r²SCAN tests on four faces of Fe and Ni, work functions were 0.25 to 1.0 eV too low, and Fe's mean surface energy matched measurement; other magnets' are untested."}, "notes": ["The slab was started in the crystal's magnetic order, and no other was tried at the face.", "The surface stress is rough: in our test on one face of a metal, it went from 0.8 to 1.9 N/m with the mesh and the thickness.", "The moments are sizes, for each element's outermost atoms, however deep those lie. Each is within a sphere whose radius is about 0.4 of its atom's shortest bond, so a change in that bond at the face changes the value by that alone.", "The cut breaks 23.4 La–La (3.64 to 3.74 Å), 6.5 La–Mg (3.65 to 3.70 Å) and 1.3 La–In (3.70 Å) bonds per nm², for the two new faces together.", "The slab's two sides differ, so its energy and stress are their means, and any pair of numbers is in the order of the terminations.", "The slab is bare and stoichiometric. A learned potential (PET-OMat) chose its cut and starting positions, from which r²SCAN relaxed it, with its middle held. A reconstruction may have been missed, and no other thickness was tried."], "caution": "Some of these results are doubtful; see the notes after them.", "structure": {"cell": {"a": 7.4, "c": 10.388}, "sites": [["La", "1a", 0, 0, 0], ["La", "1c", 0.5, 0.5, 0], ["La", "2e", 0, 0.5, 0.5], ["La", "2f", 0, 0.5, 0], ["La", "8r", 0.2515, 0.2515, 0.256], ["Mg", "1b", 0, 0, 0.5], ["In", "1d", 0.5, 0.5, 0.5]], "relaxed_in": "r²SCAN", "starting_structure": "a calculated one from the Alexandria database", "slab": {"atoms": 64, "thickness_A": 14.8, "surface_cell": {"a": 7.4, "b": 20.78, "gamma": 90.0}}}, "values": {"mean_surface_energy_J_per_m2": 0.83, "work_function_eV": [2.94, 2.83], "mean_tensile_surface_stress_averaged_over_directions_N_per_m": 0.7, "outer_atoms_move_out_from_slab_middle_A": [{"La": -0.07}, {"La": {"least": -0.17, "greatest": -0.05}, "Mg": -0.31}], "moment_within_spheres_of_topmost_atoms_μB": [{"La": 0.04}, {"La": {"least": 0, "greatest": 0.34}}], "their_moment_within_spheres_in_the_crystal_μB": [{"La": 0.2}, {"La": {"least": 0, "greatest": 0.41}}]}, "ground_state": {"method": "r²SCAN", "program": "dft", "energy_above_hull_meV_per_atom": 21, "magnetic_order": "antiferromagnetic"}, "notes_on_the_results": {"notes": ["Those differ slightly, which adds to the error of any difference between the runs, and can by itself fail a check.", "Another cut of this face gives 0.82 J/m², as the mean of its two sides.", "The remaining notes are on the crystal's structure and ground state.", "Only some starts reach its moments, and DFT often gives such a metal moments that the real one lacks, so this one's may not be real."]}, "run_times": {"this_property": ["The learned potential PET-OMat, first guess at the structure, which DFT may not use (32 atoms): 13 s on 4 vCPUs (AMD EPYC).", "The learned potential PET-OMat, screening and relaxations of candidate slabs, 3 runs (at most 96 atoms): from 41 s (1 face) to 3.0 min (8 faces) on 16 vCPUs (AMD EPYC), summing to 4.7 min.", "r²SCAN relaxation in a fixed cell, with its SCF unconverged (64 atoms, 10 k-points, spin-polarised, cell with vacuum): 3.0 h on 16 vCPUs (Intel Xeon).", "r²SCAN relaxation in a fixed cell (64 atoms, 10 k-points, spin-polarised, cell with vacuum, 4 steps): 7.0 h on 32 vCPUs (Intel Xeon).", "r²SCAN single point (64 atoms, 24 k-points, spin-polarised, cell with vacuum): 19 min on 32 vCPUs (Intel Xeon).", "r²SCAN single point, 7 runs (spin-polarised): from 3.0 min (32 atoms, 256 k-points) to 17 min (64 atoms, 24 k-points, cell with vacuum) on 16 vCPUs, summing to 58 min.", "r²SCAN relaxation in a fixed cell, 4 runs (spin-polarised, cell with vacuum): from 1.8 min (32 atoms, 25 k-points, 4 steps) to 18 min (64 atoms, 10 k-points, 13 steps) on 16 vCPUs (AMD EPYC), summing to 36 min.", "Together these used 311 vCPU-hours.", "These runs were for 5 cuts of its faces together."]}}